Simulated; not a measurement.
{"formula": "Mg3VI8", "space_group": "R-3m", "property": "effective masses", "method": {"name": "r²SCAN+U+rVV10 without spin–orbit coupling or phonons, as the bare bands' conductivity masses, averaged over each edge's carriers at 300 K", "program": "The DFT code and BoltzTraP2 26.3.1"}, "notes": ["A carrier's mass is the harmonic mean over directions.", "The distance to the next band is the least at one k-point, among the states within 0.1 eV of the edge.", "The masses are averaged over magnetic domains.", "Spin–orbit coupling on its heavy atoms can change the masses markedly.", "The moments are held in their order, which a real crystal may have lost at 300 K. Another order, even of nearly the same energy, can halve or double a heavy mass.", "These masses can depend strongly on the U, and with the same U two codes differed by a quarter in one of our tests. Real carriers in such a crystal may hop as small polarons, which are left out.", "The remaining notes are on the crystal's structure and ground state.", "In our tests on five chlorides and bromides, the gap in r²SCAN with a U was up to 1.5 eV too narrow.", "r²SCAN+U+rVV10 can choose the wrong magnetic order, or give one to a crystal that really has none."], "caution": "Some of these results are doubtful; see the notes after them.", "structure": {"cell": {"a": 8.272, "c": 20.619}, "sites": [["Mg", "9d", 0.5, 0, 0.5], ["V", "3b", 0, 0, 0.5], ["I", "6c", 0, 0, 0.2478], ["I", "18h", 0.1645, 0.8355, 0.58]], "relaxed_in": "r²SCAN+U+rVV10 (U = 1 eV on V)", "starting_structure": "a calculated one from the Alexandria database"}, "values": {"electron_mass_mₑ": 2.0, "electron_masses_by_direction_mₑ": {"in the ab plane": 1.8, "along c": 2.3}, "electron_density_of_states_mass_mₑ": 2.1, "effective_density_of_conduction_states_at_300_K_per_cm3": 7.6e+19, "distance_to_the_next_conduction_band_of_its_spin_eV": 0.12, "hole_mass_mₑ": 11, "hole_masses_by_direction_mₑ": {"in the ab plane": 9.9, "along c": 14}, "hole_density_of_states_mass_mₑ": 9.3, "effective_density_of_valence_states_at_300_K_per_cm3": 7.1e+20, "distance_to_the_next_valence_band_of_its_spin_eV": 0.0}, "ground_state": {"method": "r²SCAN+U+rVV10", "program": "dft", "energy_above_hull_meV_per_atom": 1, "magnetic_order": "antiferromagnetic"}, "notes_on_the_results": {"notes": ["The magnetic cell is twice as large as the crystal's primitive cell. That folds the bands, so the next band can be the same one, brought from another wavevector.", "The remaining notes are on the crystal's structure and ground state.", "The crystal's relaxation began in space group C2/m with 12 atoms in the primitive cell, and ended within 0.03 Å of the higher symmetry of space group R-3m.", "The spins lie 8.3 Å or more apart and hardly couple, so they would be paramagnetic at all but the lowest temperatures."], "on_the_method": {"known_error": "We have no test on magnets or on bands as narrow as its holes', whose masses depend strongly on the functional and the U, and whose real carriers often hop as small polarons."}}, "run_times": {"this_property": ["r²SCAN+U+rVV10 single point with band energies, 5 runs (24 atoms, 60 k-points, spin-polarised): from 67 s (bands at 25 k-points) to 11 min (bands at 320 k-points) on 16 vCPUs (Intel Xeon), summing to 29 min.", "BoltzTraP2, band interpolation and Boltzmann transport (24 atoms, 14 bands, 434 irreducible k-points): 3 s on 4 vCPUs (Intel Xeon).", "Together these used 7.8 vCPU-hours."]}}